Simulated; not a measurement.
{"subject": "Segregation of Si in place of Ni to the coincidence interface of NiAl(110) with two sheets of graphene", "series": ["Guests in place of Ni at the coincidence interface of NiAl(110) with two sheets of graphene, in which the guest changes", "Si in place of Ni at the interfaces of NiAl (CsCl type), in which the other material or the faces that meet changes"], "method": "Plane-wave PAW r²SCAN+rVV10, at a cutoff of 480 eV, with no spin–orbit coupling, zero-point energy or entropy. The periodic cell has 188 sites and one guest for every 1.04 nm² of the interface, 8.6 Å from its images. Its size is fixed, and its second interface, whose atoms are held, is 13.7 Å away across the NiAl. The learned potential PET-MAD proposed forms at the interface from 84 starts. r²SCAN+rVV10 relaxed 8 of those forms, mostly the likeliest to be lowest. The perfect crystal, in a cell of 128 sites, was searched likewise. Throughout, the perfect crystal included, the guest replaces one Ni atom. It may prefer another sort of site, which isn't compared here. A guest beside a vacancy wasn't tried, and a large one may lie lower there. Nor was it tried on the sites of the C or inside that, where it may lie lower. Relaxations ran to 0.015 eV/Å, looser than the program's default, on 5 k-points with a Gaussian smearing of 0.25 eV. Each energy is a single point on 29 k-points, at a smearing of 0.15 eV, with a search for lower electronic states, extrapolated to no smearing. In those the program solves a few k-points and interpolates to the rest, which isn't its default, and the search's trials take a coarser mesh. The other cells' meshes are about as dense. The other methods are such single points on r²SCAN+rVV10's lowest structures, scaled to their own volume of NiAl: rev-vdW-DF2 (390 eV, lengths × 1.0083) and RPBE+D4 (390 eV, lengths × 0.9979). Neighbours are an element's atoms up to 1.25 times as far as its nearest. A segregation energy is a form's energy less that of the guest's lowest form in the perfect crystal, so a negative one means that the interface binds it. Whether the guest would dissolve or precipitate isn't tested.", "known_errors": "In our tests on 6 cases at interfaces, twice the area moved the lowest segregation energy by 0.04 eV on average (8% of the mean size, and at most 0.11 eV), and the change in the work of separation by 0.07 eV on average (8% of the mean size, and at most 0.18 eV). Harder searches on other potentials found a form over 0.05 eV lower, in the bulk or at the interface, in none of 20 random cases, and on the faces in 4 of 20. None of those tests had a compound wire or SiO2. ", "lab_check": "Too few measurements could be compared to pass or fail our segregation energies at interfaces. Against the only one, a loosely measured enthalpy at Al's interface with Al₂O₃, r²SCAN bound the guest too weakly, by 57% of the measured size.", "clean_interface": {"method": "r²SCAN+rVV10", "surface_cells_of_wire_and_partner": [9, 20], "angle_between_their_shortest_lattice_vectors_deg": 30.0, "wire_strain_percent": 0, "partner_principal_strains_percent": [0.8, -1.2], "wire_thickness_A": 13.7, "partner_thickness_A": 7.0, "wire_atoms_in_a_full_layer": 18, "wire_atoms_added_at_the_interface": 0, "wires_outer_layers": [{"atoms": 18, "spacing_from_the_partners_first_layer_A": 3.64}], "pairs_across_the_interface": {"Al-C": {"shortest_A": 3.58}, "Ni-C": {"shortest_A": 3.73}}, "work_of_separation_J_m2": 0.39, "work_of_parting_one_layer_within_the_wire_J_m2": 4.08, "found_by": "learned potentials' searches over translations and the number of the wire's formula units, with the lowest forms relaxed in r²SCAN+rVV10. The orientation and termination were chosen, and the interface was kept sharp."}, "doubts": ["Some of these results are doubtful; see the notes after them."], "in_the_perfect_crystal": [{"form": "in place of Ni", "r²SCAN+rVV10": {"site_without_the_guest": {"neighbours": "8 Al at a mean 2.47 Å and 6 Ni at a mean 2.86 Å", "Voronoi_volume_A3": 11.7}, "guest_to_neighbours_A": {"Al": [2.56, 2.57, 2.57, 2.57, 2.57, 2.57, 2.57, 2.57], "Ni": [2.81, 2.81, 2.81, 2.82, 2.82, 2.82]}, "guest_Voronoi_volume_A3": 12.5, "largest_move_of_the_host_A": 0.1, "guest_Bader_charge_e": -1.78}}], "at_the_interface": [{"form": "in place of Ni, 1.8 Å from the plane", "such_places_per_nm2": 0.96, "note": "The guest or the wire has displaced an atom of the other material, so the interface is no longer sharp.", "r²SCAN+rVV10": {"site_without_the_guest": {"neighbours": "6 Al at a mean 2.45 Å and 4 Ni at a mean 2.83 Å", "Voronoi_volume_A3": 15.5}, "guest_off_that_site_A": 2.63, "guest_to_neighbours_A": {"Ni": [2.3, 2.33, 2.37, 2.39, 2.44], "Al": [2.6, 2.77, 2.81, 2.99, 2.99]}, "guest_Voronoi_volume_A3": 15.1, "largest_move_of_the_host_A": 2.42, "guest_Bader_charge_e": -0.26, "segregation_energy_eV": -1.75}}, {"form": "in place of Ni, 1.9 Å from the plane (the roomiest site)", "such_places_per_nm2": 1.92, "r²SCAN+rVV10": {"site_without_the_guest": {"neighbours": "6 Al at a mean 2.45 Å and 4 Ni at a mean 2.83 Å", "Voronoi_volume_A3": 15.5}, "guest_off_that_site_A": 0.34, "guest_to_neighbours_A": {"Al": [2.59, 2.6, 2.6, 2.6, 2.69, 2.7], "Ni": [2.65, 2.69, 3.07, 3.07], "C": [3.52, 3.52, 3.77, 3.78, 4.01, 4.03, 4.04, 4.07]}, "guest_Voronoi_volume_A3": 17.2, "largest_move_of_the_host_A": 0.21, "guest_Bader_charge_e": -1.43, "segregation_energy_eV": -1.43}}, {"form": "in place of Ni, 1.9 Å from the plane", "such_places_per_nm2": 1.92, "r²SCAN+rVV10": {"site_without_the_guest": {"neighbours": "6 Al at a mean 2.45 Å and 4 Ni at a mean 2.83 Å", "Voronoi_volume_A3": 15.5}, "guest_off_that_site_A": 0.34, "guest_to_neighbours_A": {"Al": [2.59, 2.6, 2.6, 2.6, 2.7, 2.7], "Ni": [2.66, 2.69, 3.06, 3.07], "C": [3.48, 3.52, 3.76, 3.85, 3.97, 4.02, 4.07, 4.12]}, "guest_Voronoi_volume_A3": 17.2, "largest_move_of_the_host_A": 0.21, "guest_Bader_charge_e": -1.43, "segregation_energy_eV": -1.42}}, {"form": "in place of Ni, 1.9 Å from the plane", "such_places_per_nm2": 0.96, "r²SCAN+rVV10": {"site_without_the_guest": {"neighbours": "6 Al at a mean 2.45 Å and 4 Ni at a mean 2.83 Å", "Voronoi_volume_A3": 15.5}, "guest_off_that_site_A": 0.35, "guest_to_neighbours_A": {"Al": [2.59, 2.59, 2.6, 2.6, 2.7, 2.7], "Ni": [2.67, 2.69, 3.07, 3.08], "C": [3.41, 3.65, 3.67, 3.75, 4.12, 4.14, 4.16, 4.2]}, "guest_Voronoi_volume_A3": 17.3, "largest_move_of_the_host_A": 0.2, "guest_Bader_charge_e": -1.43, "segregation_energy_eV": -1.42}}, {"form": "in place of Ni, 1.9 Å from the plane", "such_places_per_nm2": 0.96, "r²SCAN+rVV10": {"site_without_the_guest": {"neighbours": "6 Al at a mean 2.45 Å and 4 Ni at a mean 2.83 Å", "Voronoi_volume_A3": 15.4}, "guest_off_that_site_A": 0.35, "guest_to_neighbours_A": {"Al": [2.59, 2.59, 2.59, 2.6, 2.7, 2.7], "Ni": [2.68, 2.69, 3.08, 3.08], "C": [3.41, 3.68, 3.68, 3.7, 4.15, 4.17, 4.19, 4.19, 4.2, 4.22]}, "guest_Voronoi_volume_A3": 17.3, "largest_move_of_the_host_A": 0.2, "guest_Bader_charge_e": -1.44, "segregation_energy_eV": -1.42}}, {"form": "in place of Ni, 1.9 Å from the plane", "such_places_per_nm2": 0.96, "r²SCAN+rVV10": {"site_without_the_guest": {"neighbours": "6 Al at a mean 2.45 Å and 4 Ni at a mean 2.83 Å", "Voronoi_volume_A3": 15.5}, "guest_off_that_site_A": 0.32, "guest_to_neighbours_A": {"Al": [2.6, 2.6, 2.6, 2.6, 2.69, 2.69], "Ni": [2.67, 2.67, 3.04, 3.05]}, "guest_Voronoi_volume_A3": 17.1, "largest_move_of_the_host_A": 0.2, "guest_Bader_charge_e": -1.44, "segregation_energy_eV": -1.42}}, {"form": "in place of Ni, 1.9 Å from the plane", "such_places_per_nm2": 1.92, "r²SCAN+rVV10": {"site_without_the_guest": {"neighbours": "6 Al at a mean 2.45 Å and 4 Ni at a mean 2.83 Å", "Voronoi_volume_A3": 15.5}, "guest_off_that_site_A": 0.35, "guest_to_neighbours_A": {"Al": [2.59, 2.59, 2.59, 2.59, 2.7, 2.7], "Ni": [2.7, 2.7, 3.07, 3.08], "C": [3.49, 3.54, 3.74, 3.82, 3.99, 4.0, 4.03, 4.08]}, "guest_Voronoi_volume_A3": 17.3, "largest_move_of_the_host_A": 0.18, "guest_Bader_charge_e": -1.46, "segregation_energy_eV": -1.42}}, {"form": "in place of Ni, 3.9 Å from the plane (the tightest site)", "such_places_per_nm2": 1.92, "r²SCAN+rVV10": {"site_without_the_guest": {"neighbours": "8 Al at a mean 2.50 Å and 6 Ni at a mean 2.83 Å", "Voronoi_volume_A3": 11.8}, "guest_off_that_site_A": 0.31, "guest_to_neighbours_A": {"Ni": [2.48, 2.48, 2.7, 2.91], "Al": [2.55, 2.55, 2.59, 2.59, 2.59, 2.59, 2.68, 2.73]}, "guest_Voronoi_volume_A3": 12.5, "largest_move_of_the_host_A": 0.33, "guest_Bader_charge_e": -1.4, "segregation_energy_eV": -0.58}}], "lowest_form": {"segregation_energy_eV": {"r²SCAN+rVV10": -1.43, "rev-vdW-DF2": -1.33, "RPBE+D4": -1.18}, "agreement": "The methods agree on the sign. In r²SCAN+rVV10, rev-vdW-DF2 and RPBE+D4 the interface binds the guest. They span 0.25 eV, or 17% of the largest."}, "cohesion": {"method": "The cell is parted between its two materials by 13 Å of vacuum, with a dipole correction, and relaxed. The change in the work of separation is the guest's energy on the faces less that in its lowest form at the interface (Rice and Wang's measure), so a positive one strengthens it and a negative one embrittles it. This is ideal brittle parting, with no plasticity, and it matters only as far as the guest gathers there. r²SCAN+rVV10 relaxed 3 of the potential's forms on the faces. The two materials stay joined at the cell's second interface.", "lab_check": "This sort missed its lab check, of the sign of a guest's effect on adhesion. With the guest in the lowest form that counted on either face, r²SCAN (in some cases r²SCAN+rVV10) had the right sign in 12 of 13 cases where it lowers a measured adhesion, and in 6 of 11 where it raises one (3 of 11 before we found values on oxides' faces unsound, and stopped counting them). With the guest kept on the wire's face those were 9 of 13 and 9 of 11. Most of the measurements are loose, and a bare face can be far more reactive than a real one.", "with_the_guest_on_the_face_of_the_wire": {"form": "in place of Ni, 0.2 Å beyond the outermost plane of the face of NiAl", "r²SCAN+rVV10": {"site_without_the_guest": {"neighbours": "6 Al at a mean 2.45 Å and 4 Ni at a mean 2.83 Å"}, "guest_off_that_site_A": 0.38, "guest_to_neighbours_A": {"Al": [2.59, 2.59, 2.6, 2.6, 2.71, 2.71], "Ni": [2.68, 2.7, 3.09, 3.09]}, "largest_move_of_the_host_A": 0.19, "guest_Bader_charge_e": -1.46, "change_in_work_function_eV": -0.12, "segregation_energy_eV": -1.42}, "change_in_work_of_separation_eV_per_guest": {"r²SCAN+rVV10": 0.0, "rev-vdW-DF2": 0.04, "RPBE+D4": 0.01}, "at_this_coverage": {"r²SCAN+rVV10": {"J_m2": 0.0, "percent_of_the_clean_work": 0.0}}, "agreement": "In r²SCAN+rVV10, rev-vdW-DF2 and RPBE+D4 the value is within 0.05 eV of zero."}, "with_the_guest_on_the_face_of_the_other_material": "No form there counted, so there's no value, though that parting may be the easier one."}, "structure": {"about": "The lowest form at the interface, relaxed in r²SCAN+rVV10, in Å, from the guest outwards. The interface is normal to z.", "cell": [[8.573, 0.0, 0.0], [0.0, 12.123, 0.0], [-4.121, 0.0, 20.717]], "atoms": "Si 0.00 0.00 0.00; Al -1.43 2.16 -0.16; Al -1.43 -2.16 -0.16; Al 1.45 -2.15 -0.16; Al 1.45 2.15 -0.16; Ni -2.64 0.00 -0.30; Ni 2.67 0.00 -0.31; Al -1.39 0.00 -2.31; Al 1.41 0.00 -2.30; Ni 0.01 2.04 -2.29; Ni 0.01 -2.04 -2.29; C -0.04 0.82 3.42; C -0.76 -0.39 3.42; C -0.04 -1.60 3.41; C 1.39 0.82 3.42; C 1.39 -1.60 3.41; C 2.11 -0.39 3.41; C -0.76 2.03 3.41; C -2.18 -0.39 3.41; Ni 0.01 4.08 -0.38; Ni 0.02 -4.09 -0.37; Ni -2.83 1.99 -2.24; Ni -2.83 -1.99 -2.24; Ni 2.85 1.99 -2.24; Ni 2.85 -1.99 -2.24; Ni 0.01 0.00 -4.31; C -0.76 -2.82 3.40; C 2.11 2.03 3.41; C -2.18 2.03 3.41; C -2.90 0.82 3.41; C -0.04 3.25 3.41; Al 4.30 1.98 -0.16; Al 4.30 -1.98 -0.15; C -2.90 -1.60 3.41; Al 4.30 0.00 -2.17; Al -1.43 4.05 -2.28; Al -1.43 -4.05 -2.27; Al 1.45 4.05 -2.28; Al 1.45 -4.05 -2.28; C 2.11 -2.82 3.40; C 1.39 3.25 3.41; C 3.53 -0.39 3.41; C -2.18 -2.82 3.40; Al -1.42 2.02 -4.29; Al -1.42 -2.03 -4.29; Al 1.44 2.02 -4.29; Al 1.44 -2.02 -4.29; Ni -2.89 4.06 -0.35; Ni -2.90 -4.06 -0.35; Ni 2.91 4.06 -0.35; Ni 2.91 -4.06 -0.35; Ni -2.87 0.00 -4.27; Ni 2.89 0.00 -4.27; C -0.04 -4.03 3.40; C 3.53 2.03 3.41; C 1.39 -4.03 3.40; C -2.90 3.25 3.40; C -4.32 0.82 3.41; C 3.53 -2.82 3.40; C -0.76 4.46 3.40; C -4.32 -1.60 3.40; Ni 0.01 4.06 -4.29; Ni 0.01 -4.06 -4.29; C 2.11 4.46 3.40; C -2.90 -4.03 3.39; C -2.18 4.46 3.40; Al -1.44 -6.06 -0.18; Al 1.46 6.06 -0.18; C -0.76 -5.24 3.39; Al 4.30 4.02 -2.28; Al 4.30 -4.02 -2.28; Al 4.30 2.02 -4.27; Al 4.30 -2.02 -4.27; C -4.32 3.25 3.41; Al -1.42 0.00 -6.30; Al 1.45 0.00 -6.30; Ni 0.01 6.06 -2.28; Ni -2.85 -4.04 -4.29; Ni -2.85 4.04 -4.29; Ni 2.87 4.04 -4.29; Ni 2.87 -4.04 -4.29; C 2.11 -5.24 3.39; C -0.04 5.67 3.39; C -2.18 -5.24 3.39; C 3.53 4.46 3.40; Ni 0.01 2.02 -6.32; Ni 0.01 -2.02 -6.32; C 1.39 5.67 3.39; C 0.67 -0.40 6.73; C -0.05 0.81 6.73; C -4.32 -4.03 3.40; C -0.05 -1.62 6.73; C -1.47 0.81 6.73; C 0.67 2.02 6.73; C 2.10 -0.40 6.73; C -1.47 -1.62 6.73; Ni -2.87 6.06 -2.29; C -2.19 -0.40 6.74; Ni 2.89 6.06 -2.29; C 3.53 -5.24 3.39; C -2.90 5.67 3.39; Ni -2.85 -2.02 -6.32; Ni -2.85 2.02 -6.32; Ni 2.87 2.02 -6.32; Ni 2.87 -2.02 -6.32; C 0.67 -2.83 6.73; C 2.10 2.02 6.73; C 2.81 0.81 6.74; C -2.19 2.02 6.73; Al 4.30 6.06 -0.14; C -0.05 3.23 6.73; C 2.81 -1.62 6.73; Al -1.42 6.06 -4.29; Al 1.45 6.06 -4.29; C 2.10 -2.83 6.73; C -1.47 3.23 6.73; C -2.19 -2.83 6.73; Al -1.42 -4.04 -6.31; Al -1.42 4.04 -6.31; Al 4.30 0.00 -6.30; Al 1.44 4.04 -6.31; Al 1.44 -4.04 -6.31; C -3.62 -0.40 6.74; C -0.05 -4.04 6.73; C -4.32 5.67 3.39; C -3.62 2.02 6.74; C 2.81 3.23 6.74; C -1.47 -4.04 6.73; C -4.33 0.81 6.74; C 0.67 4.45 6.73; C -3.62 -2.83 6.73; C -4.33 -1.62 6.73; Ni 0.01 0.00 -8.32; C 2.10 4.45 6.73; C 2.81 -4.04 6.73; C -2.19 4.45 6.74; C 0.67 -5.25 6.73; Al 4.30 6.06 -4.31; C -4.33 3.23 6.74; Al 4.30 4.04 -6.31; Al 4.30 -4.04 -6.31; Al -1.42 -2.02 -8.34; Al -1.42 2.02 -8.34; Al 1.44 2.02 -8.33; Al 1.44 -2.02 -8.34; Ni 0.01 6.06 -6.31; C 2.10 -5.25 6.73; C -0.05 5.66 6.73; Ni 2.87 0.00 -8.31; C -2.19 -5.25 6.73; C -3.62 4.45 6.74; C -1.47 5.66 6.73; C -4.33 -4.04 6.73; Ni -2.85 6.06 -6.33; Ni 2.87 6.06 -6.33; C 2.81 5.66 6.73; Ni 0.01 4.04 -8.31; Ni 0.01 -4.04 -8.31; C -3.62 -5.25 6.73; Al 4.30 2.02 -8.34; Al 4.30 -2.02 -8.34; Ni 2.87 4.04 -8.32; Ni 2.87 -4.04 -8.32; C -4.33 5.66 6.73; Ni 5.73 0.00 -8.31; Al 0.18 0.00 10.29; Al -1.42 -6.06 -8.34; Al 1.44 6.06 -8.34; Ni 0.02 2.02 -10.25; Ni 0.01 -2.02 -10.25; Al -2.68 0.00 10.29; Ni 2.87 2.02 -10.25; Ni 2.87 -2.02 -10.25; Ni 5.73 4.04 -8.32; Ni 5.73 -4.04 -8.32; Al 0.18 -4.04 10.29; Al 0.18 4.04 10.29; Al 4.30 6.06 -8.34; Al -2.68 4.04 10.29; Al -2.68 -4.04 10.29; Al -5.54 0.00 10.29; Ni 0.01 -6.06 -10.25; Ni 5.73 2.02 -10.25; Ni 5.73 -2.02 -10.25; Ni 2.87 6.06 -10.25; Al -5.54 -4.04 10.29; Al -5.54 4.04 10.29; Ni 5.73 -6.06 -10.25"}, "notes_on_the_results": {"doubts": ["A form at the interface that relaxed about 0.3 eV lower isn't counted, since in it the materials mixed."]}, "run_times": ["r²SCAN+rVV10 stresses of the perfect crystal, for its lattice, in the DFT code (2 atoms): 11 s on 16 vCPUs (AMD EPYC).", "relaxations with the learned potential PET-MAD, which propose the guest's sites, 3 runs (128 to 188 atoms): 47 to 539 s each on 16 vCPUs (Intel Xeon).", "r²SCAN+rVV10 relaxation, 18 runs (128 to 188 atoms): 170 to 2,685 s each on 8 vCPUs (AMD EPYC, AMD EPYC 9755, Intel Xeon).", "r²SCAN+rVV10 single point, with a search for lower electronic states, in the DFT code, 11 runs (128 to 188 atoms): 189 to 1,187 s each on 16 vCPUs (AMD EPYC, Intel Xeon).", "rev-vdW-DF2 stresses of the perfect crystal, for its lattice, in the DFT code (2 atoms): 11 s on 16 vCPUs (AMD EPYC).", "rev-vdW-DF2 single point, with a search for lower electronic states, in the DFT code, 2 runs (128 atoms): 89 to 217 s each on 16 vCPUs (AMD EPYC, Intel Xeon).", "RPBE+D4 stresses of the perfect crystal, for its lattice, in the DFT code (2 atoms): 8 s on 16 vCPUs (AMD EPYC).", "RPBE+D4 single point, with a search for lower electronic states, in the DFT code, 2 runs (128 atoms): 98 to 189 s each on 16 vCPUs (AMD EPYC, Intel Xeon).", "rev-vdW-DF2 single point, with a search for lower electronic states, in the DFT code, 2 runs (188 atoms): 23 to 27 s each on one H100.", "rev-vdW-DF2 single point, with a search for lower electronic states, in the DFT code, 2 runs (188 atoms): 20 to 24 s each on one H200.", "RPBE+D4 single point, with a search for lower electronic states, in the DFT code, 2 runs (188 atoms): 21 to 26 s each on one H100.", "RPBE+D4 single point, with a search for lower electronic states, in the DFT code, 2 runs (188 atoms): 18 to 23 s each on one H200.", "r²SCAN+rVV10 single point, with a search for lower electronic states, in the DFT code (188 atoms): 57 s on one H200.", "r²SCAN+rVV10 single point, with a search for lower electronic states, in the DFT code (188 atoms): 66 s on one H100."]}